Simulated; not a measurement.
{"formula": "Sr2MgBi2", "space_group": "Cmc2_1", "property": "Seebeck coefficient against doping and temperature", "of": {"carriers": "holes"}, "method": {"name": "Boltzmann equation at a constant relaxation time, on r²SCAN's bands with spin–orbit coupling and without rVV10", "program": "The DFT code and BoltzTraP2 26.3.1", "known_error": "In our tests on 18 doped crystals with gaps under 1 eV in r²SCAN, it missed 76 measured coefficients by 24 μV/K in the median, and nine in ten by under 100. Our checks add no k-points between the lines that a note describes, so a value can occasionally be off by several times what they show, above all where many bands cross near an edge, as in a supercell."}, "notes": ["The undoped values hang on the gap, and the coefficient above all on the assumption that electrons and holes have the same relaxation time. At 300 K they hold only for a perfect crystal, since a real one's defects can outnumber so few carriers.", "Each mass is that of one parabolic band with as many holes and the same conductivity or Seebeck coefficient. Those are of the holes alone, and count the undoped crystal's own among them.", "The values without an axis are for grains of all orientations side by side.", "While one sign of carrier conducts, the coefficient depends on how the relaxation time changes with energy, and not on its length. The second set of values has scattering in proportion to the density of states, which in doped crystals missed measurements by more, nearly always falling short, and sometimes had the wrong sign.", "The highest power factor is sought among the dopings of 10¹⁷ to 10²¹ per cm³ that give the coefficient the carriers' own sign, and leave the Fermi level within 0.5 eV of the gap.", "Doping only moves the Fermi level in the static crystal's bands, which is crude at 10²¹ per cm³. Phonon drag and polarons are left out, and whether the crystal can be so doped or so heated isn't calculated.", "The remaining notes are on the crystal's structure and ground state.", "The ground state's two gaps alone don't show whether spin–orbit coupling has inverted the bands.", "Without spin–orbit coupling, the gap in r²SCAN+rVV10 of a compound of Pb, Bi or Po can be far wider than the real one, as it is in PbTe and Bi₂Te₃.", "With spin–orbit coupling a gap in r²SCAN+rVV10 is usually too narrow, unless the bands are inverted, so it needn't be nearer the real one than the gap without."], "caution": "Some of these results are doubtful; see the notes after them.", "values": {"net_doping_per_cm3": [1e+18, 1e+19, 1e+20, 1e+21], "seebeck_coefficient_microvolt_per_K": {"300 K": [396, 214, 81, 19], "600 K": [473, 315, 145, 38], "900 K": [25, 337, 192, 57]}, "seebeck_coefficient_with_scattering_by_density_of_states_microvolt_per_K": {"300 K": [323, 144, 40, 1], "600 K": [389, 238, 83, 5], "900 K": [-61, 250, 122, 10]}, "seebeck_coefficient_by_axis_microvolt_per_K": {"a": {"300 K": [424, 236, 85, 19], "600 K": [457, 328, 152, 40], "900 K": [-124, 318, 199, 62]}, "b": {"300 K": [null, 223, 80, 20], "600 K": [492, 316, 141, 38], "900 K": [208, 352, 186, 56]}, "c": {"300 K": [371, 191, 76, 18], "600 K": [473, 301, 142, 35], "900 K": [148, 344, 190, 52]}}, "conductivity_over_relaxation_time_1e18_per_ohm_m_s": {"300 K": [0.066, 0.63, 5.6, 34], "600 K": [0.06, 0.57, 5.2, 32], "900 K": [0.21, 0.54, 4.7, 31]}, "conductivity_over_relaxation_time_by_axis_1e18_per_ohm_m_s": {"a": {"300 K": [0.058, 0.6, 6.2, 40], "600 K": [0.064, 0.6, 5.8, 39], "900 K": [0.31, 0.61, 5.4, 37]}, "b": {"300 K": [null, 0.54, 5.1, 26], "600 K": [0.052, 0.5, 4.6, 25], "900 K": [0.13, 0.46, 4.1, 24]}, "c": {"300 K": [0.086, 0.77, 5.5, 35], "600 K": [0.066, 0.61, 5.2, 33], "900 K": [0.17, 0.55, 4.7, 31]}}, "undoped_seebeck_coefficient_microvolt_per_K": {"300 K": -218, "600 K": -145, "900 K": -109}, "undoped_seebeck_coefficient_with_scattering_by_density_of_states_microvolt_per_K": {"300 K": null, "600 K": -203, "900 K": -165}, "undoped_seebeck_coefficient_by_axis_microvolt_per_K": {"a": {"300 K": -605, "600 K": -325, "900 K": -239}, "b": {"300 K": null, "600 K": 79, "900 K": 90}, "c": {"300 K": 251, "600 K": 50, "900 K": 17}}, "undoped_conductivity_over_relaxation_time_1e18_per_ohm_m_s": {"300 K": 3.7e-05, "600 K": 0.02, "900 K": 0.21}, "undoped_conductivity_over_relaxation_time_by_axis_1e18_per_ohm_m_s": {"a": {"300 K": 5.7e-05, "600 K": 0.032, "900 K": 0.35}, "b": {"300 K": 2.2e-05, "600 K": 0.012, "900 K": 0.12}, "c": {"300 K": 3.1e-05, "600 K": 0.016, "900 K": 0.16}}, "undoped_carriers_of_each_sign_per_cm3": {"300 K": 220000000000000.0, "600 K": 1.3e+17, "900 K": 1.6e+18}, "fermi_level_below_the_valence_band_top_eV": {"300 K": [-0.05, 0.02, 0.14, 0.46], "600 K": [-0.17, -0.05, 0.11, 0.45], "900 K": [-0.26, -0.13, 0.07, 0.43]}, "conductivity_mass_in_electron_masses": {"300 K": [0.43, 0.44, 0.5, 0.84], "600 K": [0.49, 0.49, 0.54, 0.87], "900 K": [0.55, 0.55, 0.59, 0.92]}, "seebeck_mass_in_electron_masses": {"300 K": [0.47, 0.5, 0.6, 0.62], "600 K": [0.57, 0.58, 0.63, 0.64], "900 K": [0.61, 0.62, 0.65, 0.64]}, "highest_power_factor_over_relaxation_time_1e10_W_per_m_K2_s": {"300 K": 3.9, "600 K": 11, "900 K": 19}, "doping_at_that_power_factor_per_cm3": {"300 K": 5e+19, "600 K": 1e+20, "900 K": 2e+20}, "seebeck_coefficient_at_that_power_factor_microvolt_per_K": {"300 K": 116, "600 K": 131, "900 K": 145}, "gap_of_these_bands_eV": 0.54}, "structure": {"cell": {"a": 4.862, "b": 18.159, "c": 7.985}, "sites": [["Sr", "4a", 0, 0.0268, 0], ["Sr", "4a", 0, 0.2021, 0.3256], ["Mg", "4a", 0, 0.4047, 0.158], ["Bi", "4a", 0, 0.1725, 0.7499], ["Bi", "4a", 0, 0.4345, 0.7861]], "relaxed_in": "r²SCAN+rVV10", "starting_structure": "a calculated one from the Open Quantum Materials Database"}, "ground_state": {"method": "r²SCAN+rVV10", "program": "dft", "energy_above_hull_meV_per_atom": 0, "magnetic_order": "none"}, "notes_on_the_results": {"notes": ["The undoped crystal's own electrons and holes change the coefficient by 10 μV/K or more up to 10¹⁸ per cm³ at 600 K and up to 10¹⁹ at 900 K, and the second set's often at heavier doping and lower temperature too. Those values hang on the gap, and on giving electrons and holes the same relaxation time. r²SCAN usually makes a gap too narrow. HSE06 gives these bands a gap of 0.47 eV.", "The bands have a gap of 0.54 eV, against a gap of 1.03 eV without spin–orbit coupling.", "Within 0.3 eV of their top, the valence bands have maxima at Γ (one valley) and at Γ (one valley, 0.05 eV lower).", "The sums count the calculated bands' states within 1.2 eV of the band edges, with BoltzTraP2's limit on the Fermi function's argument (fd._FD_XMAX) set to 60. For the second set, our script finds the mean squared velocity at each energy in bins of 0.005 meV, on up to eight randomly shifted k-meshes.", "BoltzTraP2 interpolated the bands from 411 k-points that symmetry leaves distinct, and misses further points near the edges by about 1 meV. The crystal's lattice planes lie up to 9.1 Å apart, so each k-point near a band edge was put on a line of 16 across the zone, at right angles to those planes. As a check, the sums were repeated with lines of half as many, and with a Fourier series that is smoother from one line to the next, each time with other random shifts. That changes the given tables of Seebeck coefficients and conductivities by 4% or less, with a coefficient's size taken as at least 86 μV/K and at most 500. Any that it changes by over 5%, or doesn't give, is null, as is an axis's coefficient wherever its conductivity is. So is any mass or power factor that rests on one, or itself changes by over 10%, or whose best doping isn't settled."]}, "run_times": {"this_property": ["r²SCAN single point, 2 runs (10 atoms): 15 s (36 k-points) and 31 s (144 k-points) on 4 vCPUs (AMD EPYC).", "r²SCAN single point with band energies, 2 runs (10 atoms, 36 k-points): 18 s (bands at 8 k-points) and 35 s (bands at 48 k-points) on 4 vCPUs (AMD EPYC).", "r²SCAN+SOC single point with band energies, 4 runs (10 atoms, 36 k-points): from 28 s (bands at 30 k-points) to 58 s (bands at 79 k-points) on 16 vCPUs, summing to 2.8 min.", "r²SCAN+SOC single point with band energies (10 atoms, 36 k-points, bands at 241 k-points): 2.7 min on 16 vCPUs (Intel Xeon).", "BoltzTraP2, band interpolation and Boltzmann transport, 3 runs (10 atoms, 16 bands): from 20 s to 30 s (both of those: 411 irreducible k-points) on 4 vCPUs (Intel Xeon), summing to 78 s.", "BoltzTraP2, band interpolation and search for valleys (10 atoms, 16 bands, 176 irreducible k-points): 6 s on 4 vCPUs (Intel Xeon).", "Together these used 1.7 vCPU-hours."]}}